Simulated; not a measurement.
{"formula": "Ca6GaSb2", "space_group": "P-62m", "property": "Mössbauer parameters", "of": {"nucleus": "121Sb"}, "method": {"name": "r²SCAN+rVV10", "program": "dft", "known_error": "In our tests its isomer shifts missed 16 measured ones by 0.5 mm/s on average, and its quadrupole couplings missed 83 measured ones of various elements, three of them Sb's, by 10% in the median."}, "notes": ["The parameters are for atoms at rest. Velocities are for the γ ray of 37.13 keV. The coupling is eQVzz, for the ground level's tabulated quadrupole moment Q of −543 mb (Stone, IAEA, INDC(NDS)-0833, 2021).", "The hyperfine field rests on the calculated magnetic order, leaves out its orbital and dipolar parts, and isn't given as a value. At Sb in Pd₂MnSb it was 15% too large (Phys. Rev. C 13, OSTI 7362589).", "The isomer shift is against InSb, from the density at the nucleus by a straight line that is fitted to the measured shifts of 16 sites. In our tests that line put InSb itself at +0.47 mm/s, and not at zero. How well it ranks similar crystals hasn't been tested.", "Spin–orbit coupling is left out, which can move the gradients at and beside Sb. In our tests it moved some heavy elements' by next to nothing, and Bi's in Bi₂Se₃ by over half.", "The gradients are those of the magnetic state, whose order, uneven filling of the orbitals or slight distortion can give a site a gradient or an asymmetry that the structure's symmetry forbids."], "caution": "The crystal's structure or ground state is in some doubt; see the notes after the results.", "structure": {"cell": {"a": 8.19, "c": 4.722}, "sites": [["Ca", "3f", 0.4077, 0, 0], ["Ca", "3g", 0.7527, 0, 0.5], ["Ga", "1a", 0, 0, 0], ["Sb", "2d", "1/3", "2/3", 0.5]], "relaxed_in": "r²SCAN+rVV10", "starting_structure": "a calculated one from the Alexandria database"}, "values": {"sites": {"Sb": {"isomer_shift_mm_per_s": 1.46, "quadrupole_coupling_mm_per_s": -1.52, "Vzz_1e21_V_per_m2": 3.46, "asymmetry": 0, "Vzz_axis": "along c", "contact_hyperfine_field_T": null}}}, "ground_state": {"method": "r²SCAN+rVV10", "program": "dft", "energy_above_hull_meV_per_atom": 22, "magnetic_order": "ferromagnetic", "kind_of_order_is_decided_in_this_method": false}, "notes_on_the_results": {"notes": ["At Sb the calculation gives a contact hyperfine field of +2.4 T, counted as positive along the crystal's net spin moment.", "By Löwdin's projections, Sb's valence shell holds 1.58 s and 4.27 p electrons, of which the p orbital along the axis of Vzz holds 1.42 electrons, and the two across it 1.42 each on average. These counts move charge from anions to cations, so they compare only between sites with like neighbours, and to about 0.03 electron. In our tests an imbalance of under 0.2 electron followed the gradient poorly. In a few test crystals an s electron was worth about −19 mm/s of shift, and a p electron +1.", "The remaining notes are on the crystal's structure and ground state.", "DFT often gives a metal weak moments that the real one lacks, so this one's may not be real."]}, "run_times": {"this_property": ["r²SCAN+rVV10 single point with electric field gradients, 2 runs (9 atoms, spin-polarised): 58 s (896 k-points) and 78 s (1,700 k-points) on 16 vCPUs (AMD EPYC).", "r²SCAN+rVV10 single point (9 atoms, 396 k-points, spin-polarised): 44 s on 16 vCPUs (AMD EPYC).", "Together these used 48 vCPU-minutes."]}}